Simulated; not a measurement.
{"formula": "Ce4Y11S22", "space_group": "C2/m", "property": "band gap", "method": {"name": "HSE06, without phonons or spin–orbit coupling", "program": "dft", "known_error": "In our tests HSE06 left no gap in two magnets that are measured to have one of about 1 eV or more."}, "notes": ["The calculation keeps the crystal's symmetry, so it could miss a gap that needs orbitals or charges to order, or atoms to pair.", "The remaining notes are on the crystal's structure and ground state.", "r²SCAN leaves the 4f electron of trivalent Ce at the Fermi level, which can make an insulator a metal. A partly filled 4f shell has several states in r²SCAN, and a calculation can end in one that is up to 0.1 eV per atom above the lowest.", "r²SCAN can give a metal moments that are too large, or that the real one lacks, and can choose the wrong order."], "caution": "The crystal's structure or ground state is in some doubt; see the notes after the results.", "structure": {"cell": {"a": 39.374, "b": 3.978, "c": 11.402, "beta": 91.72}, "sites": [["Ce", "4i", 0.1049, 0, 0.0101], ["Ce", "4i", 0.3676, 0, 0.3488], ["Y", "2a", 0, 0, 0], ["Y", "4i", 0.0703, 0, 0.3586], ["Y", "4i", 0.2023, 0, 0.9413], ["Y", "4i", 0.2645, 0, 0.3527], ["Y", "4i", 0.3418, 0, 0.6994], ["Y", "4i", 0.4616, 0, 0.2709], ["S", "4i", 0.0078, 0, 0.241], ["S", "4i", 0.0879, 0, 0.7526], ["S", "4i", 0.1355, 0, 0.452], ["S", "4i", 0.1684, 0, 0.1493], ["S", "4i", 0.1884, 0, 0.6905], ["S", "4i", 0.2552, 0, 0.1196], ["S", "4i", 0.2796, 0, 0.5916], ["S", "4i", 0.3507, 0, 0.0929], ["S", "4i", 0.4068, 0, 0.7897], ["S", "4i", 0.4425, 0, 0.4925], ["S", "4i", 0.4531, 0, 0.0311]], "relaxed_in": "r²SCAN", "starting_structure": "a calculated one from the Materials Project"}, "values": {"band_gap_eV": 0.0}, "ground_state": {"method": "r²SCAN", "program": "dft", "energy_above_hull_meV_per_atom": 0, "band_gap_eV": 0.0, "magnetic_order": "antiferromagnetic", "kind_of_order_is_decided_in_this_method": false}, "notes_on_the_results": {"notes": ["The remaining notes are on the crystal's structure and ground state.", "The magnetic order is undecided, since the lowest states are too close to rank with confidence.", "The ground state's Fermi level lies about 0.8 eV above a gap of about 0.9 eV, with 5 electrons between them for every 37 atoms."]}, "run_times": {"this_property": ["HSE06 single point with band energies, with its SCF unconverged, 2 runs (37 atoms, 10 k-points, bands at 8 k-points, spin-polarised): 3.1 to 4.8 min each on 32 vCPUs (AMD EPYC).", "PBEsol+U single point, with its SCF unconverged, 2 runs (37 atoms, 6 k-points, spin-polarised): 7.4 to 8.6 min each on 4 vCPUs (AMD EPYC).", "PBEsol+U single point (37 atoms, 6 k-points, spin-polarised): 7.8 min on 16 vCPUs (AMD EPYC).", "PBEsol+U single point (37 atoms, 6 k-points, spin-polarised): 69 s on 4 vCPUs (AMD EPYC).", "PBEsol+U search for the lowest filling of the orbitals (37 atoms, 6 k-points, spin-polarised, light settings): 4.2 min on 4 vCPUs (AMD EPYC).", "HSE06 single point with band energies (37 atoms, 10 k-points, bands at 8 k-points, spin-polarised): 66 min on 32 vCPUs (AMD EPYC).", "Together these used 43 vCPU-hours."]}}